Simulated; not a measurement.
{"formula": "YCo2Ga", "space_group": "R-3m", "property": "optical response and colour of a metal", "method": {"name": "r²SCAN", "program": "dft", "known_error": "In our tests on 21 metals, its reflectance near 633 nm missed the measured one by 4 percentage points in the median, but by 19 to 28 in copper, TiN and AuAl₂, and in an earlier test by 38 in VN."}, "notes": ["The spectrum is that of independent particles, without local fields or spin–orbit coupling. The free electrons' damping isn't calculated, but taken as 0.1 eV. The transitions between bands are smeared by 0.1 eV, and their lifetimes, which would smooth peaks and dips, are left out.", "A reflectance is a flat surface's at normal incidence, and the colour is that of its mirror reflection in daylight. They and ε are means over polarisations. The film is free-standing and has that mean ε, and the sunlight is AM1.5G. The sphere is far smaller than the wavelength, and a value for a range is a mean over photon energy. The dip is the lowest clear local minimum from 390 to 750 nm, and its place is only rough.", "These are the figures of the magnetic order that is given, and can change much with that order. The plasma energy and colour can be far off if the moments are false.", "The lowest plasmon is taken as the first energy at which ε₁ rises through zero with an ε₂ under 2, or under 5 if that zero is sharp. The strongest peak of energy loss can lie far higher. Over 8 eV ε₁ often grazes zero, so the plasmon can be many eV wide, and another zero could have counted. Its energy hasn't been tested against measurement.", "The remaining notes are on the crystal's structure and ground state.", "r²SCAN puts the magnetic metals Cr, Fe and Co too low in energy beside many of their compounds, so one that has been made can seem unstable, most of all where that element is among its competing phases.", "r²SCAN can give a metal moments that are too large, or that the real one lacks, and can choose the wrong order."], "caution": "The crystal's structure or ground state is in some doubt; see the notes after the results.", "structure": {"cell": {"a": 4.138, "c": 14.578}, "sites": [["Y", "3a", 0, 0, 0], ["Co", "6c", 0, 0, 0.1833], ["Ga", "3b", 0, 0, 0.5]], "relaxed_in": "r²SCAN", "starting_structure": "a calculated one from the Alexandria database"}, "values": {"unscreened_plasma_energy_of_free_electrons_eV": 4.56, "least_unscreened_plasma_energy_over_polarisations_eV": 3.58, "polarisation_of_plasmon_and_onset": "across c", "lowest_plasmon_eV": 13.78, "interband_onset_eV": null, "reflectance_percent": {"450 nm": 48, "550 nm": 55, "633 nm": 58, "650 nm": 57}, "permittivity_at_633_nm": {"ε1": -4.6, "ε2": 20}, "dip_in_reflectance": {"wavelength_nm": 700, "reflectance_percent": 54}, "interband_ε2": {"0.5 eV": 38, "0.75 eV": 24, "1 eV": 23, "1.25 eV": 22, "1.5 eV": 20, "2 eV": 18, "3 eV": 8.1, "5 eV": 6.8}, "plasmonic_quality_−ε1/ε2_at_633_nm": 0.24, "colour_CIELAB": {"L*": 79, "a*": 1, "b*": 8, "C*": 8}, "sunlight_absorbed_by_an_opaque_piece_percent": 42, "daylight_through_a_10_nm_film_percent": 32, "width_of_hyperbolic_range_eV": 0.0, "absorption_of_a_small_sphere_in_water_um2_per_um3": {"400 to 700 nm": 23, "700 to 1350 nm": 6.7}, "mean_interband_ε2_from_800_to_2500_nm": 24}, "ground_state": {"method": "r²SCAN", "program": "dft", "energy_above_hull_meV_per_atom": 147, "magnetic_order": "ferromagnetic", "kind_of_order_is_decided_in_this_method": false}, "notes_on_the_results": {"notes": ["The free electrons' plasma energy is 4.56 eV (5.0 across c and 3.6 along c). The plasmon is given for light polarised across c, where the crystal conducts best. That polarisation's ε₁ first rises through zero at 3.27 eV, but with an ε₂ of 8.3 that is too damped to count as a plasmon. The lowest zero that is sharp, or has little loss, is the plasmon at 13.78 eV.", "For light polarised across c, the ε₂ of the transitions between bands is already over 1 at 0.3 eV, the lowest energy that is looked at, so no onset is given. A clear window, in which it stays under 1 just above the plasmon, is looked for only where the plasmon lies under 5 eV.", "At 633 nm, depending on the polarisation, it reflects 60% across c and 55% along c, a contrast of 5 points.", "The absorption of a small sphere of it in water has no strong, clear peak between 0.5 and 5 eV, but rises to 61 μm² per μm³ by 5 eV. The sphere's plasmon needs ε₁ near −3.5 and a small ε₂.", "From 4.90 eV to 5.98 eV, ε₁ is negative for one polarisation and positive for another, and that is the widest of several such stretches. But to count as hyperbolic it has to be larger in size than ε₂ in both, and no such range is 0.05 eV wide. Within that stretch it comes nearest at 5.62 eV, where ε is −1.8 + 6.0i across c and 2.1 + 6.8i along c.", "The remaining notes are on the crystal's structure and ground state.", "Another structure of this formula, one built by analogy in space group Pmma, lies 109 meV per atom below the crystal.", "The magnetic order is undecided, since the lowest states are too close to rank with confidence."]}, "run_times": {"this_property": ["r²SCAN single point with independent-particle optics (4 atoms, 4,000 k-points, 69 bands, k·p interpolation between the k-points, spin-polarised): 30 s on 16 vCPUs (AMD EPYC)."]}}